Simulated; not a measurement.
{"formula": "AlWO4", "space_group": "Cmmm", "property": "electronic permittivity and Born charges", "method": {"name": "HSE06 perturbation theory, with the ions held, on the structure from r²SCAN+U (U = 3 eV on W), in its magnetic order", "program": "dft", "known_error": "In our tests of HSE06 on 15 magnetic insulators, beside four in which it gave no value or didn't finish, the electronic permittivity was typically 6% from the measured one, and no crystal's mean error was much over 10%, except in two compounds of Eu, whose values were 20 and 51% too high, but no tested crystal had a moment on a 4d or 5d metal."}, "notes": ["The indices and the reflectance, at normal incidence, hold well below the gap and above the vibrations, and the polarisability is by Clausius and Mossotti's relation. A single permittivity is a mean over directions, and the single index and the reflectance follow from the mean electronic permittivity. The principal indices are listed lowest first, and the birefringence is their spread.", "Tensors have x along a and y in the plane of a and b, and a Born tensor is that of the atom at its site's listed position, with a row for each direction of the field. An element's sites are numbered in the structure's order.", "The structure's stability wasn't tested in HSE06.", "The values leave out spin–orbit coupling.", "The remaining notes are on the crystal's structure and ground state.", "A measured crystal that otherwise matches it is reported with a distortion to a lower symmetry, which the calculated one lacks.", "The gap in r²SCAN+U may be too narrow, but a U on Mo or W can also open a gap in a crystal that is really a metal.", "The magnetic orders were compared without spin–orbit coupling, which is strong on W, and can change which is lowest.", "r²SCAN+U can choose the wrong magnetic order, or give one to a crystal that really has none.", "A U can give moments to a compound with one d electron that really has none, as it does the metal SrVO₃, and VO₂, whose ions really pair."], "caution": "The crystal's structure or ground state is in some doubt; see the notes after the results.", "structure": {"cell": {"a": 6.304, "b": 6.467, "c": 2.961}, "sites": [["Al", "2a", 0, 0, 0], ["W", "2c", 0.5, 0, 0.5], ["O", "4h", 0.1973, 0, 0.5], ["O", "4i", 0, 0.2906, 0]], "relaxed_in": "r²SCAN+U (U = 3 eV on W)", "starting_structure": "a calculated one from the Materials Project"}, "values": {"electronic_permittivity": 5.43, "refractive_index": 2.33, "principal_refractive_indices": [1.946, 2.179, 2.784], "birefringence": 0.838, "reflectance_below_the_gap": 0.16, "electronic_polarisability_Å3_per_formula_unit": 8.59, "electronic_permittivity_tensor": [[4.75, 0, 0], [0, 3.79, 0], [0, 0, 7.75]], "born_charges_e": [{"site": "Al", "mean": 3.89, "tensor": [[4.56, 0, 0], [0, 3.95, 0], [0, 0, 3.16]]}, {"site": "W", "mean": 5.84, "tensor": [[6.71, 0, 0], [0, 3.56, 0], [0, 0, 7.26]]}, {"site": "O1", "mean": -2.52, "tensor": [[-4.28, 0, 0], [0, -1.31, 0], [0, 0, -1.96]]}, {"site": "O2", "mean": -2.34, "tensor": [[-1.35, 0, 0], [0, -2.44, 0], [0, 0, -3.25]]}]}, "ground_state": {"method": "r²SCAN+U", "program": "dft", "energy_above_hull_meV_per_atom": 7, "magnetic_order": "antiferromagnetic"}, "notes_on_the_results": {"notes": ["The remaining notes are on the crystal's structure and ground state.", "The crystal lies 7 meV per atom above another structure of this formula, a measured one (COD 1544388) in space group C2/m.", "Two compounds that might be among its lowest competing phases, W₈O₂₁ (from the Materials Project, space group Pbam, with 116 atoms in its primitive cell) and W₂₅O₇₃ (from the Materials Project, space group P2/c, with 196 atoms in its primitive cell), went uncalculated, so the energy above the hull may be too low.", "A U works against bonds between atoms of Mo or W, and favours moments in their place: in our tests with r²SCAN, it removed the pairs of MoO₂'s measured structure, and took the real La₂Mo₂O₇ from 9 to 67 meV per atom above the hull. Here such atoms have moments and lie near enough to bond, so those moments, the structure and any gap may be false, and the crystal may seem more stable than it is."]}, "run_times": {"this_property": ["HSE06 single point (12 atoms, 32 k-points, spin-polarised): 17 s on 16 vCPUs (AMD EPYC).", "HSE06 DFPT permittivity and Born charges with their ground state, 2 runs (12 atoms, spin-polarised): 4.5 min (32 k-points) and 2.6 h (192 k-points) on 16 vCPUs (AMD EPYC).", "Together these used 42 vCPU-hours."]}}